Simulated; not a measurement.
{"formula": "Ti2Rh3In2", "space_group": "R-3m", "property": "plasma frequency and Fermi velocity", "method": {"name": "r²SCAN", "program": "The DFT code and BoltzTraP2 26.3.1", "known_error": "In our tests on 28 metals, its plasma frequencies missed the measured ones by 13% in the median and were mostly too high, most of all in the magnets Fe and FeSn, at 1.7 and 2.6 times the measured."}, "notes": ["BoltzTraP2 interpolated the bands from 169 irreducible k-points. The sums over the Fermi surface are at 300 K, without spin–orbit coupling. The plasma frequency is Drude's, unscreened. All electrons are taken to have one mean free path λ, which isn't calculated. Correlations that make electrons heavier are left out."], "structure": {"cell": {"a": 4.388, "c": 21.528}, "sites": [["Ti", "6c", 0, 0, 0.3792], ["Rh", "3a", 0, 0, 0], ["Rh", "6c", 0, 0, 0.2616], ["In", "6c", 0, 0, 0.1294]], "relaxed_in": "r²SCAN", "starting_structure": "a calculated one from the Alexandria database"}, "values": {"plasma_frequency_eV": 3.36, "rms_fermi_velocity_1e5_m_per_s": 4.45, "resistivity_times_mean_free_path_1e-16_ohm_m2": 21.4, "lowest_plasma_frequency_eV": 3.11, "highest_plasma_frequency_eV": 3.8, "resistivity_times_mean_free_path_along_best_axis_1e-16_ohm_m2": 17.1, "resistivity_times_mean_free_path_along_worst_axis_1e-16_ohm_m2": 24.5}, "ground_state": {"method": "r²SCAN", "program": "dft", "energy_above_hull_meV_per_atom": 0, "magnetic_order": "none"}, "notes_on_the_results": {"notes": ["The plasma frequency is 3.11 eV in the ab plane and 3.80 along c, with a root mean square of 3.36. On their own k-mesh, these sums have 0.37 states per eV and atom at the Fermi level.", "The resistivity times λ is 24.5 × 10⁻¹⁶ Ω m² in the ab plane and 17.1 along c, with a harmonic mean of 21.4."]}, "run_times": {"this_property": ["r²SCAN single point with band energies, 2 runs (7 atoms, 392 k-points): 15 s (bands at 88 k-points) and 21 s (bands at 169 k-points) on 4 vCPUs (AMD EPYC).", "r²SCAN single point with band energies (7 atoms, 392 k-points, bands at 320 k-points): 9 s on 16 vCPUs (AMD EPYC).", "BoltzTraP2, band interpolation and Boltzmann transport, 2 runs (7 atoms, 4 bands): 4 s (88 irreducible k-points) and 4 s (169 irreducible k-points) on 4 vCPUs (AMD EPYC).", "Together these used 5.3 vCPU-minutes."]}}